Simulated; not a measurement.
{"formula": "Rb2Li14Pb3O14", "space_group": "Immm", "property": "point defect", "of": {"defect": "Ce on Pb's site", "site": ["Pb", "4i", 0, 0, 0.228]}, "method": {"name": "DD-RSH-CAM supercell at one k-point, with the atoms held where r²SCAN left them after a search in PBEsol, and corrected for its size", "program": "VASP 6.6.1, with our DFT code for the band gap and the permittivities, and pydefect 0.10.1 for the correction", "known_error": "Levels of a 4f shell weren't checked against measurement, but in r²SCAN Eu's lay 1.1 and 2.9 eV nearer the valence band, in two crystals, than an empirical model of spectra puts them."}, "notes": ["Where Ce has a partly filled d or f shell, its levels are less sure, since its structures and spins come from semilocal functionals, and a hybrid too can misplace such a shell. Spin–orbit coupling is left out, though it is strong in the f shell of Ce.", "An electron that might trap itself beside it wasn't sought. This Ce has no valence electron left to give once the defect's charge is 0, so at +2 the further holes are on the host's atoms. Only the nearest neighbours are listed, so longer bonds may be left out.", "The remaining notes are on the crystal's structure and ground state.", "The gap in r²SCAN is typically 20 to 30% too narrow, by our tests."], "caution": "Some of these results are doubtful; see the notes after them.", "structure": {"cell": {"a": 7.27, "b": 7.958, "c": 12.837}, "sites": [["Rb", "4e", 0.2671, 0, 0], ["Li", "4g", 0, 0.3421, 0], ["Li", "8l", 0, 0.3547, 0.2688], ["Li", "16o", 0.2273, 0.344, 0.1345], ["Pb", "2c", 0.5, 0.5, 0], ["Pb", "4i", 0, 0, 0.228], ["O", "4f", 0.2048, 0.5, 0], ["O", "8l", 0, 0.187, 0.3728], ["O", "8l", 0, 0.2184, 0.1289], ["O", "8m", 0.2915, 0, 0.2497]], "relaxed_in": "r²SCAN", "starting_structure": "a calculated one from the Materials Project"}, "values": {"host_band_gap_eV": 5.01, "stable_charges": [2, 0], "transition_levels": [{"charges": "+2/0", "above_valence_band_eV": 1.21, "below_conduction_band_eV": 3.8}]}, "ground_state": {"method": "r²SCAN", "program": "our DFT code", "energy_above_hull_meV_per_atom": 0, "magnetic_order": "none"}, "notes_on_the_results": {"notes": ["Charges from +2 to −2 were calculated, in a supercell of 132 atoms whose images lie 10.8 Å apart. There, at one mean-value k-point, away from Γ, VASP relaxed 18 defect structures with PBEsol, and then, with r²SCAN, the best at each charge that the defect held. A relaxation stops, often at its first step in the second functional, once it is predicted to gain under 4 meV more in the first or 8 meV in the second, and that gain is counted. One that runs out of steps may have up to 50 meV left. The size correction (after Kumagai and Oba) uses a static permittivity of 8.5 to 14.4 by axis. Of two sites it is on the one that is lowest at a charge of 0, by 0.17 eV in PBEsol. Its other charges were started only there, and on another site its levels may differ.", "VASP then ran DD-RSH-CAM on four of the defect's structures and on the perfect cell, with the atoms held. Those are the states that were stable in r²SCAN or might become so, with any other spin that lay lowest in PBEsol but that neither of the two could hold, and the hybrid hasn't tested any other charge. The valence-band top is the perfect cell's highest level, moved by r²SCAN's step from its k-point to the true top, and the gap of 5.0 eV is DD-RSH-CAM's by our DFT code. These values leave out spin–orbit coupling, which widens the ground state's gap by 0.02 eV. DD-RSH-CAM's share of exact exchange falls from 100% at short range to 29% at long range, which is the inverse of the crystal's electronic permittivity, and is half way between at 0.4 Å.", "As the Fermi level rises through the gap, the defect's charge goes from +2 to 0. (+2/0) lies 1.21 eV above the valence-band top and 3.80 eV below the conduction-band bottom. It takes more than one electron at once (negative U), and there the charge +1 lies 0.12 eV higher. No negative state was found to be stable in the gap.", "Counting from the valence-band top, the study from r²SCAN's energies, in HSE06's gap of 3.4 eV, has (+1/0) at 0.78 eV. That puts (+1/0) 2.64 eV below HSE06's conduction-band bottom. That study's energy at a charge of +1 isn't plain r²SCAN's, whose self-interaction tends to spread a carrier. The trapped hole's energy is taken from its orbital, as calculated in the same structure without that carrier.", "At a charge of 0, it has 6 O at 2.18 to 2.45 Å, where Pb had 6 O at 2.14 to 2.38 Å. At a charge of +2, it has 6 O at 2.07 to 2.40 Å, where Pb had 6 O at 2.14 to 2.38 Å, and lies 0.3 Å off the site, and 2 O atoms have moved 0.9 to 1.0 Å off their sites, and two O have formed a bond of 1.50 Å.", "At a charge of +1, DD-RSH-CAM leaves a force of 0.7 eV/Å, net of any in the perfect cell, on an atom of a localised state that misses being stable by 0.12 eV, so that state might gain up to some tenths of an eV by relaxing. With self-interaction taken out, the study in r²SCAN traps a hole 0.78 eV from the valence-band top, at a charge of +1. Methods can differ by half an eV or more on such a carrier, even on one structure.", "In the study in r²SCAN, the last hole at a charge of +2 is bound hardly more deeply, if at all, than one that traps itself in the perfect crystal, which gains 0.61 eV with its self-interaction avoided. So it may belong or pass to the host, and that charge may not be stable. In our tests on nine oxides of Zn, Cd or main-group metals, DD-RSH-CAM's gap was always wider than the measured one, by 0.7 eV on average. So this gap may be too wide, and levels may lie nearer one edge or both than is given."]}, "run_times": {"this_property": ["Our DFT code, r²SCAN DFPT permittivity and Born charges with their ground state (33 atoms, 48 k-points, further k-points of its own for the field's response): 19 s on 16 vCPUs (AMD EPYC).", "Our DFT code, RPA@r²SCAN dielectric matrix at one q-point with its ground state (33 atoms, 3 k-points, 1,549 empty bands, 150 eV screening cutoff): 41 s on 16 vCPUs (AMD EPYC).", "Our DFT code, DD-RSH-CAM single point (33 atoms, 32 k-points): 3.8 min on 16 vCPUs (Intel Xeon).", "Our DFT code, DD-RSH-CAM's screened stand-in single point with band energies (33 atoms, 32 k-points, bands at 2 k-points): 4.5 min on 16 vCPUs (Intel Xeon).", "Our DFT code, r²SCAN single point (33 atoms, 32 k-points): 19 s on 4 vCPUs (AMD EPYC).", "Our DFT code, HSE06 single point with band energies (33 atoms, 32 k-points, bands at 2 k-points): 2.3 min on 16 vCPUs (AMD EPYC).", "Our DFT code, r²SCAN single point with band energies (33 atoms, 4×4×4 k-mesh, bands at 4 k-points): 7 s on 16 vCPUs (AMD EPYC).", "Our DFT code, r²SCAN DFPT Γ-point phonons, permittivity and Born charges with their ground state (33 atoms, 48 k-points, further k-points of its own for the field's response): 89 s on 16 vCPUs (AMD EPYC).", "pydefect, finite-size charge corrections, 24 runs: 2 to 13 s each on 4 vCPUs (AMD EPYC), summing to 1.7 min.", "Its runs, timed or not, include those on the perfect crystal, and the semilocal search for the defect's structures."]}}